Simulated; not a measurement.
{"material": "AuZn on β-Ga₂O₃(001)", "family": "contacts to zinc oxide and gallium oxide", "design": {"semiconductor": "beta-Ga2O3", "face": "(001)", "contact": "AuZn"}, "name": "AuZn on β-Ga₂O₃(001)", "semiconductor": "beta-Ga2O3", "semiconductor_face": "(001)", "contact": "AuZn", "contact_structure": "relaxed from COD 1510322", "contact_space_group": "Pm-3m", "spin": "none, so any magnetic order is left out", "terminating_element": null, "segregated_element": null, "method": "Periodic cells of alternating semiconductor and contact, each with two interfaces and its own orientation of the contact, which takes the strain. The learned potential PET-MAD chose each cell's endings and arrangement. The DFT code then relaxed all but the semiconductor's middle in r²SCAN (PAW, 480 eV). A barrier joins r²SCAN's Fermi level to the bulk's HSE06 band edges through the electrostatic potential in that middle. It and the interface energy are means of the cell's two interfaces. The interface energy is against the bulk semiconductor and the strained contact, whose strain energy is the learned potential's, at the chemical potentials given, which are in the middle of any range that is left free, and against the pure element for any added atoms. That with no reservoir has each cell at the potentials that favour it least, of those that the two crystals allow. A relaxation has settled once its forces are under 0.12 eV/Å and the next step promises under 0.03 eV, or once they are under 0.35 eV/Å and two steps have gained under 0.03 eV.", "check_against_measurements": {"summary": "This method failed its comparison with measurements on such contacts. Against published electron barriers of 28 contacts on ZnO and β-Ga₂O₃, it was 0.57 eV off (root mean square), and 0.28 eV too low on average. The difference between two contacts was 0.75 eV off, which is worse than the 0.25 eV of predicting none, as it makes barriers vary with the metal far more than measured ones do. Compounds and interface energies are unchecked. That comparison came before the search was made to favour stoichiometric faces, and a rerun of most of its cases was still worse than predicting none. The calculated gaps of ZnO and β-Ga₂O₃ are only 2.50 and 4.19 eV, against a measured 3.35 (as quoted in Allen's thesis, University of Canterbury, 2008) and 4.88 (as quoted by Mock et al., Physical Review B 96, 245205, 2017), so hole barriers are probably too low. So these values are this method's, and aren't known to be a real contact's.", "properties": {}}, "notes": ["every interface is clean and at 0 K; the search lets the outer 3 to 4 Å of each crystal mix, which for a reactive metal can take up most or all of the contact, as that may be only 11 Å thick", "the search is short and can miss the lowest arrangement, and the barriers have no image lowering or band bending", "the k-mesh is shifted to leave out the zone's centre, so states at a band's very edge aren't sampled; a negative barrier means that the Fermi level lies in the band, and its size is rough", "in choosing the cells, any more or less O than a stoichiometric face has was priced at whichever end of the semiconductor's range of chemical potentials favours it least"], "caution": "Some of these results are doubtful; see the notes after them.", "electron_barrier_eV": 1.23, "hole_barrier_eV": 2.96, "hse06_band_gap_eV": 4.19, "interface_energy_J_per_m2": 0.8, "interface_energy_with_no_reservoir_J_per_m2": 1.25, "values_are": "means over the cells", "cells_without_a_result": 0, "barrier_standard_error_eV": 0.14, "barrier_standard_error_is": "from the 0.27 eV by which such a contact's cells usually scatter", "chemical_potentials_against_the_elements_eV": {"Ga": -2.61, "O": -1.74, "Au": -0.22, "Zn": -0.22}, "cells": [{"contact_face": "(110)", "contact_strains_percent": [2.4, -2.7], "area_angstrom2": 55.9, "formula": "Au20Ga48O72Zn25", "electron_barrier_eV": 1.21, "hole_barrier_eV": 2.97, "interface_energy_J_per_m2": 1.14, "rough_electron_barriers_at_the_semiconductors_upper_and_lower_faces_from_the_field_in_its_middle_eV": [1.08, 1.35], "k_mesh": [4, 4, 1], "largest_force_eV_per_angstrom": 0.117, "relaxation_settled": true, "thickest_mixed_layer_angstrom": 0.0, "contact_atoms": 45, "contact_atoms_over_3.6_angstrom_from_the_semiconductors": 30, "structure_from_the_learned_potential": {"lattice_angstrom": [[4.557, 6.128, 0.0], [-4.557, 6.128, 0.0], [0.725, 2.507, 35.881]], "species": ["Zn", "Zn", "Zn", "Zn", "Au", "Au", "Au", "Au", "Au", "Zn", "Au", "Zn", "Zn", "Zn", "O", "O", "O", "Ga", "Ga", "Ga", "O", "O", "O", "Ga", "Ga", "Ga", "O", "O", "O", "O", "O", "O", "Ga", "Ga", "Ga", "O", "O", "O", "Ga", "Ga", "Ga", "O", "O", "O", "O", "O", "O", "Ga", "Ga", "Ga", "O", "O", "O", "Ga", "Ga", "Ga", "O", "O", "O", "O", "O", "O", "Ga", "Ga", "Ga", "O", "O", "O", "Ga", "Ga", "Ga", "O", "O", "O", "O", "O", "O", "Ga", "Ga", "Ga", "O", "O", "O", "Ga", "Ga", "Ga", "O", "O", "O", "O", "O", "O", "Ga", "Ga", "Ga", "O", "O", "O", "Ga", "Ga", "Ga", "O", "O", "O", "O", "O", "O", "Ga", "Ga", "Ga", "O", "O", "O", "Ga", "Ga", "Ga", "O", "O", "O", "O", "O", "O", "Ga", "Ga", "Ga", "O", "O", "O", "Ga", "Ga", "Ga", "O", "O", "O", "Zn", "Zn", "Au", "Zn", "Zn", "Zn", "Au", "Au", "Au", "Au", "Au", "Zn", "Zn", "Zn", "Zn", "Au", "Zn", "Au", "Zn", "Au", "Zn", "Au", "Zn", "Au", "Zn", "Au", "Zn", "Au", "Zn", "Au", "Zn"], "cartesian_positions_angstrom": [[1.545, 2.19, -14.838], [-3.127, 5.208, -14.66], [1.566, 5.34, -14.646], [1.535, 8.109, -14.536], [-0.935, 3.636, -14.429], [-0.889, 6.618, -14.259], [-0.642, 9.7, -14.231], [3.888, 6.856, -14.263], [1.427, 3.583, -12.676], [-3.141, 6.982, -12.498], [1.487, 9.973, -12.269], [3.349, 5.284, -12.259], [0.084, 7.773, -12.195], [-0.666, 4.971, -12.102], [-0.04, 6.361, -10.818], [-3.042, 6.413, -10.701], [3.065, 6.205, -10.664], [1.493, 3.352, -10.208], [-1.59, 3.35, -10.171], [0.099, 9.525, -10.085], [-1.466, 8.549, -9.92], [-0.056, 2.384, -9.846], [1.529, 8.4, -9.682], [1.54, 6.511, -9.515], [-0.008, 0.489, -9.5], [-1.541, 6.634, -9.482], [1.479, 4.672, -8.871], [-1.538, 4.716, -8.866], [0.041, 10.845, -8.806], [-0.02, 6.734, -8.134], [-3.032, 6.782, -8.109], [3.043, 6.715, -8.088], [-0.016, 4.84, -7.43], [-3.032, 4.866, -7.398], [3.047, 4.856, -7.39], [-1.509, 9.073, -7.139], [-0.015, 2.941, -7.11], [1.518, 9.081, -7.068], [0.005, 8.069, -6.804], [3.029, 8.07, -6.794], [-3.04, 8.106, -6.788], [-1.516, 5.223, -6.267], [0.006, 11.357, -6.255], [1.509, 5.196, -6.277], [3.038, 7.6, -5.027], [-0.003, 7.604, -5.035], [-3.036, 7.617, -5.031], [-1.519, 4.751, -4.484], [0.0, 10.878, -4.484], [1.519, 4.751, -4.484], [-1.519, 9.885, -4.196], [0.0, 3.757, -4.196], [1.519, 9.885, -4.196], [-1.519, 7.976, -3.866], [0.0, 1.848, -3.866], [1.519, 7.976, -3.866], [-1.519, 6.085, -3.178], [0.0, 12.213, -3.178], [1.519, 6.085, -3.178], [3.038, 8.141, -2.462], [0.0, 8.141, -2.462], [-3.038, 8.141, -2.462], [3.038, 6.251, -1.775], [0.0, 6.251, -1.775], [-3.038, 6.251, -1.775], [3.038, 4.341, -1.445], [0.0, 4.341, -1.445], [-3.038, 4.341, -1.445], [-1.519, 3.348, -1.156], [0.0, 9.476, -1.156], [1.519, 3.348, -1.156], [-1.519, 6.604, -0.616], [0.0, 0.476, -0.616], [1.519, 6.604, -0.616], [-1.519, 2.88, 0.616], [0.0, 9.008, 0.616], [1.519, 2.88, 0.616], [-1.519, 6.136, 1.156], [0.0, 0.008, 1.156], [1.519, 6.136, 1.156], [3.038, 5.143, 1.445], [0.0, 5.143, 1.445], [-3.038, 5.143, 1.445], [-1.519, 9.361, 1.775], [0.0, 3.233, 1.775], [1.519, 9.361, 1.775], [-1.519, 7.471, 2.462], [0.0, 1.343, 2.462], [1.519, 7.471, 2.462], [-1.519, 3.399, 3.178], [0.0, 9.527, 3.178], [1.519, 3.399, 3.178], [3.038, 7.636, 3.866], [0.0, 7.636, 3.866], [-3.038, 7.636, 3.866], [3.038, 5.727, 4.196], [0.0, 5.727, 4.196], [-3.038, 5.727, 4.196], [-1.519, 4.734, 4.484], [0.0, 10.861, 4.484], [1.519, 4.734, 4.484], [-1.52, 8.013, 5.037], [0.0, 1.869, 5.031], [1.521, 8.013, 5.037], [-1.523, 4.254, 6.26], [0.0, 10.418, 6.285], [1.524, 4.253, 6.26], [0.002, 1.375, 6.783], [1.514, 7.541, 6.803], [-1.51, 7.542, 6.803], [0.001, 6.521, 7.054], [-3.025, 6.538, 7.123], [3.028, 6.538, 7.124], [0.0, 4.61, 7.38], [3.028, 4.635, 7.41], [-3.027, 4.634, 7.41], [0.001, 2.713, 8.089], [-1.527, 8.89, 8.127], [1.528, 8.89, 8.126], [-1.506, 4.759, 8.832], [1.507, 4.758, 8.833], [-0.001, 10.925, 8.916], [1.502, 2.862, 9.483], [-1.502, 2.863, 9.482], [0.0, 9.084, 9.522], [0.002, 7.193, 9.625], [-2.988, 7.102, 9.838], [2.989, 7.102, 9.84], [1.448, 6.111, 10.1], [-1.446, 6.113, 10.098], [0.001, 0.032, 10.22], [0.0, 3.092, 10.673], [-1.55, 9.273, 10.832], [1.552, 9.277, 10.828], [-2.506, 4.643, 12.118], [2.519, 4.64, 12.119], [0.003, 5.786, 12.268], [-1.519, 7.951, 12.316], [1.527, 7.95, 12.31], [0.005, 2.893, 12.552], [4.564, 6.126, 12.699], [-2.14, 3.17, 14.31], [2.141, 3.162, 14.322], [-2.17, 6.224, 14.417], [2.183, 6.216, 14.407], [0.008, 7.881, 14.666], [0.007, 10.635, 14.741], [0.006, 4.694, 14.771], [0.008, 1.478, 14.838], [-4.501, 6.12, 17.08], [-2.216, 4.665, 16.673], [0.058, 3.088, 16.953], [-2.252, 7.697, 16.683], [0.045, 6.278, 16.93], [2.31, 4.663, 16.675], [0.031, 9.268, 17.02], [2.337, 7.766, 16.625], [2.298, 6.283, 18.904], [0.003, 10.759, 19.354], [-2.216, 3.146, 18.95], [0.023, 1.588, 19.344], [-2.25, 6.124, 19.031], [0.072, 4.674, 19.174], [-2.254, 9.2, 18.948], [0.032, 7.73, 19.259]]}, "structure_relaxed_in_r2scan": {"lattice_angstrom": [[4.557, 6.128, 0.0], [-4.557, 6.128, 0.0], [1.045, 2.422, 35.939]], "species": ["Zn", "Zn", "Zn", "Zn", "Au", "Au", "Au", "Au", "Au", "Zn", "Au", "Zn", "Zn", "Zn", "O", "O", "O", "Ga", "Ga", "Ga", "O", "O", "O", "Ga", "Ga", "Ga", "O", "O", "O", "O", "O", "O", "Ga", "Ga", "Ga", "O", "O", "O", "Ga", "Ga", "Ga", "O", "O", "O", "O", "O", "O", "Ga", "Ga", "Ga", "O", "O", "O", "Ga", "Ga", "Ga", "O", "O", "O", "O", "O", "O", "Ga", "Ga", "Ga", "O", "O", "O", "Ga", "Ga", "Ga", "O", "O", "O", "O", "O", "O", "Ga", "Ga", "Ga", "O", "O", "O", "Ga", "Ga", "Ga", "O", "O", "O", "O", "O", "O", "Ga", "Ga", "Ga", "O", "O", "O", "Ga", "Ga", "Ga", "O", "O", "O", "O", "O", "O", "Ga", "Ga", "Ga", "O", "O", "O", "Ga", "Ga", "Ga", "O", "O", "O", "O", "O", "O", "Ga", "Ga", "Ga", "O", "O", "O", "Ga", "Ga", "Ga", "O", "O", "O", "Zn", "Zn", "Au", "Zn", "Zn", "Zn", "Au", "Au", "Au", "Au", "Au", "Zn", "Zn", "Zn", "Zn", "Au", "Zn", "Au", "Zn", "Au", "Zn", "Au", "Zn", "Au", "Zn", "Au", "Zn", "Au", "Zn", "Au", "Zn"], "cartesian_positions_angstrom": [[1.462, 2.153, -14.804], [-3.159, 5.314, -14.602], [1.512, 5.377, -14.588], [1.441, 8.153, -14.424], [-0.989, 3.647, -14.46], [-0.875, 6.647, -14.193], [-0.796, 9.88, -14.476], [3.806, 6.887, -14.193], [1.472, 3.569, -12.685], [-3.07, 6.995, -12.484], [1.387, 10.033, -12.317], [3.443, 5.184, -12.209], [0.359, 7.634, -12.172], [-0.656, 4.892, -12.066], [-0.016, 6.331, -10.771], [-3.023, 6.44, -10.674], [3.083, 6.207, -10.665], [1.498, 3.342, -10.216], [-1.578, 3.368, -10.199], [0.082, 9.54, -10.13], [-1.462, 8.553, -9.869], [-0.053, 2.391, -9.81], [1.532, 8.404, -9.743], [1.563, 6.513, -9.506], [0.006, 0.496, -9.505], [-1.525, 6.644, -9.476], [1.501, 4.668, -8.846], [-1.532, 4.718, -8.835], [0.044, 10.842, -8.8], [-0.005, 6.74, -8.115], [-3.027, 6.782, -8.085], [3.046, 6.723, -8.08], [-0.011, 4.847, -7.437], [-3.026, 4.874, -7.414], [3.051, 4.856, -7.407], [-1.506, 9.08, -7.092], [-0.009, 2.952, -7.07], [1.524, 9.084, -7.066], [0.01, 8.077, -6.807], [3.035, 8.078, -6.8], [-3.037, 8.109, -6.786], [-1.513, 5.221, -6.254], [0.009, 11.349, -6.249], [1.516, 5.198, -6.265], [3.038, 7.616, -5.019], [0.0, 7.621, -5.025], [-3.036, 7.628, -5.017], [-1.519, 4.751, -4.484], [0.0, 10.878, -4.484], [1.519, 4.751, -4.484], [-1.519, 9.885, -4.196], [0.0, 3.757, -4.196], [1.519, 9.885, -4.196], [-1.519, 7.976, -3.866], [0.0, 1.848, -3.866], [1.519, 7.976, -3.866], [-1.519, 6.085, -3.178], [0.0, 12.213, -3.178], [1.519, 6.085, -3.178], [3.038, 8.141, -2.462], [0.0, 8.141, -2.462], [-3.038, 8.141, -2.462], [3.038, 6.251, -1.775], [0.0, 6.251, -1.775], [-3.038, 6.251, -1.775], [3.038, 4.341, -1.445], [0.0, 4.341, -1.445], [-3.038, 4.341, -1.445], [-1.519, 3.348, -1.156], [0.0, 9.476, -1.156], [1.519, 3.348, -1.156], [-1.519, 6.604, -0.616], [0.0, 0.476, -0.616], [1.519, 6.604, -0.616], [-1.519, 2.88, 0.616], [0.0, 9.008, 0.616], [1.519, 2.88, 0.616], [-1.519, 6.136, 1.156], [0.0, 0.008, 1.156], [1.519, 6.136, 1.156], [3.038, 5.143, 1.445], [0.0, 5.143, 1.445], [-3.038, 5.143, 1.445], [-1.519, 9.361, 1.775], [0.0, 3.233, 1.775], [1.519, 9.361, 1.775], [-1.519, 7.471, 2.462], [0.0, 1.343, 2.462], [1.519, 7.471, 2.462], [-1.519, 3.399, 3.178], [0.0, 9.527, 3.178], [1.519, 3.399, 3.178], [3.038, 7.636, 3.866], [0.0, 7.636, 3.866], [-3.038, 7.636, 3.866], [3.038, 5.727, 4.196], [0.0, 5.727, 4.196], [-3.038, 5.727, 4.196], [-1.519, 4.734, 4.484], [0.0, 10.861, 4.484], [1.519, 4.734, 4.484], [-1.521, 7.996, 5.028], [-0.002, 1.855, 5.017], [1.518, 7.995, 5.027], [-1.535, 4.255, 6.248], [-0.01, 10.418, 6.274], [1.515, 4.258, 6.25], [-0.01, 1.372, 6.784], [1.502, 7.533, 6.806], [-1.522, 7.534, 6.809], [-0.01, 6.516, 7.036], [-3.038, 6.527, 7.079], [3.018, 6.528, 7.085], [-0.014, 4.602, 7.392], [3.017, 4.629, 7.426], [-3.041, 4.629, 7.422], [-0.022, 2.712, 8.066], [-1.545, 8.884, 8.113], [1.501, 8.882, 8.11], [-1.528, 4.762, 8.81], [1.48, 4.758, 8.816], [-0.028, 10.926, 8.895], [1.476, 2.858, 9.485], [-1.537, 2.862, 9.481], [-0.029, 9.081, 9.53], [-0.041, 7.182, 9.633], [-3.03, 7.095, 9.789], [2.948, 7.093, 9.805], [1.41, 6.104, 10.121], [-1.498, 6.103, 10.13], [-0.037, 0.043, 10.233], [-0.033, 3.061, 10.64], [-1.588, 9.286, 10.809], [1.52, 9.293, 10.795], [-2.55, 4.722, 12.121], [2.432, 4.679, 12.146], [-0.026, 5.812, 12.318], [-1.45, 7.996, 12.321], [1.439, 7.984, 12.3], [-0.058, 2.989, 12.533], [4.48, 6.148, 12.709], [-2.217, 3.183, 14.278], [2.185, 3.167, 14.328], [-2.325, 6.217, 14.573], [2.355, 6.174, 14.652], [-0.002, 7.764, 14.572], [0.013, 10.577, 14.686], [-0.017, 4.705, 14.718], [0.0, 1.61, 14.763], [-4.438, 6.073, 17.006], [-2.095, 4.674, 16.868], [0.168, 3.152, 16.864], [-2.168, 7.6, 16.862], [0.221, 6.295, 16.839], [2.401, 4.591, 16.838], [0.124, 9.232, 16.954], [2.465, 7.837, 16.777], [2.398, 6.26, 19.015], [0.082, 10.674, 19.304], [-2.136, 3.102, 19.118], [0.138, 1.602, 19.188], [-2.186, 6.033, 19.292], [0.165, 4.651, 19.154], [-2.176, 9.141, 19.035], [0.108, 7.706, 19.26]]}}, {"contact_face": "(100)", "contact_strains_percent": [0.4, -6.5], "area_angstrom2": 74.5, "formula": "Au32Ga65O100Zn40", "electron_barrier_eV": 1.2, "hole_barrier_eV": 2.98, "interface_energy_J_per_m2": 0.62, "k_mesh": [4, 2, 1], "largest_force_eV_per_angstrom": 0.076, "relaxation_settled": true, "thickest_mixed_layer_angstrom": 0.0, "contact_atoms": 72, "contact_atoms_over_3.6_angstrom_from_the_semiconductors": 49, "structure_from_the_learned_potential": {"lattice_angstrom": [[-1.519, 6.128, 0.0], [-12.153, 0.0, 0.0], [-1.465, -1.623, 38.927]], "species": ["Au", "Au", "Au", "Au", "Au", "Au", "Au", "Au", "Zn", "Zn", "Zn", "Zn", "Zn", "Zn", "Zn", "Zn", "Ga", "O", "O", "O", "O", "O", "O", "O", "O", "Ga", "Ga", "Ga", "Ga", "O", "O", "O", "O", "Ga", "Ga", "Ga", "Ga", "O", "O", "O", "O", "O", "O", "O", "O", "Ga", "Ga", "Ga", "Ga", "O", "O", "O", "O", "Ga", "Ga", "Ga", "Ga", "O", "O", "O", "O", "O", "O", "O", "O", "Ga", "Ga", "Ga", "Ga", "O", "O", "O", "O", "Ga", "Ga", "Ga", "Ga", "O", "O", "O", "O", "O", "O", "O", "O", "Ga", "Ga", "Ga", "Ga", "O", "O", "O", "O", "Ga", "Ga", "Ga", "Ga", "O", "O", "O", "O", "O", "O", "O", "O", "Ga", "Ga", "Ga", "Ga", "O", "O", "O", "O", "Ga", "Ga", "Ga", "Ga", "O", "O", "O", "O", "O", "O", "O", "O", "Ga", "Ga", "Ga", "Ga", "O", "O", "O", "O", "Ga", "Ga", "Ga", "Ga", "O", "O", "O", "O", "O", "O", "O", "O", "Ga", "Ga", "Ga", "Ga", "O", "O", "O", "O", "Ga", "Ga", "Ga", "Ga", "O", "O", "O", "O", "O", "O", "O", "O", "Ga", "Ga", "Ga", "Ga", "O", "O", "O", "O", "Ga", "Ga", "Ga", "Ga", "O", "O", "O", "O", "Zn", "Zn", "Zn", "Zn", "Zn", "Zn", "Zn", "Zn", "Au", "Au", "Au", "Au", "Au", "Au", "Au", "Au", "Zn", "Zn", "Zn", "Zn", "Zn", "Zn", "Zn", "Zn", "Au", "Au", "Au", "Au", "Au", "Au", "Au", "Au", "Zn", "Zn", "Zn", "Zn", "Zn", "Zn", "Zn", "Zn", "Au", "Au", "Au", "Au", "Au", "Au", "Au", "Au", "Zn", "Zn", "Zn", "Zn", "Zn", "Zn", "Zn", "Zn"], "cartesian_positions_angstrom": [[-8.818, 3.268, -15.157], [-12.497, 5.253, -15.016], [-6.09, 4.12, -14.962], [-3.189, 4.524, -15.001], [-11.504, 2.566, -14.886], [-6.011, 0.513, -14.13], [-3.164, 0.7, -13.932], [-8.865, 0.572, -13.954], [-0.592, 0.632, -13.911], [-1.669, 2.885, -13.575], [-4.55, 2.707, -13.385], [-7.348, 2.472, -13.122], [-10.708, 1.78, -12.432], [-12.011, 5.075, -12.369], [-9.142, 5.121, -12.304], [-6.138, 5.254, -12.307], [-3.077, 5.21, -12.2], [-1.563, 4.003, -11.88], [-7.593, 3.901, -11.84], [-4.504, 3.983, -11.824], [-10.618, 3.729, -11.828], [-10.628, 0.287, -10.881], [-7.607, 0.048, -10.681], [-4.563, 0.064, -10.652], [-1.526, 0.058, -10.654], [-1.523, 3.308, -10.121], [-4.554, 3.306, -10.061], [-7.584, 3.341, -10.056], [-10.625, 3.331, -10.003], [-6.076, 2.319, -9.969], [-12.157, 2.316, -9.971], [-3.032, 2.311, -9.954], [-9.1, 2.339, -9.891], [-6.09, 0.406, -9.565], [-9.098, 0.44, -9.569], [-12.141, 0.422, -9.547], [-3.069, 0.41, -9.52], [-1.475, 4.676, -8.877], [-10.674, 4.709, -8.821], [-4.549, 4.651, -8.801], [-7.603, 4.668, -8.788], [-10.638, 0.627, -8.173], [-1.513, 0.604, -8.13], [-7.597, 0.619, -8.117], [-4.552, 0.615, -8.112], [-12.156, 4.852, -7.412], [-3.043, 4.853, -7.406], [-6.078, 4.86, -7.392], [-9.11, 4.878, -7.383], [-12.151, 2.924, -7.168], [-3.031, 2.932, -7.156], [-6.076, 2.936, -7.146], [-9.125, 2.946, -7.139], [-10.634, 1.936, -6.808], [-7.6, 1.952, -6.802], [-1.517, 1.934, -6.807], [-4.556, 1.947, -6.799], [-1.516, 5.208, -6.278], [-10.645, 5.223, -6.266], [-7.594, 5.228, -6.253], [-4.554, 5.217, -6.261], [-10.636, 1.479, -5.043], [-7.599, 1.488, -5.038], [-4.556, 1.489, -5.035], [-1.517, 1.486, -5.04], [-1.519, 4.751, -4.484], [-10.634, 4.751, -4.484], [-7.596, 4.751, -4.484], [-4.557, 4.751, -4.484], [-12.153, 3.757, -4.196], [-9.115, 3.757, -4.196], [-6.076, 3.757, -4.196], [-3.038, 3.757, -4.196], [-12.153, 1.848, -3.866], [-9.115, 1.848, -3.866], [-6.076, 1.848, -3.866], [-3.038, 1.848, -3.866], [-1.519, 6.085, -3.178], [-10.634, 6.085, -3.178], [-7.596, 6.085, -3.178], [-4.557, 6.085, -3.178], [-10.634, 2.013, -2.462], [-7.596, 2.013, -2.462], [-4.557, 2.013, -2.462], [-1.519, 2.013, -2.462], [-10.634, 0.123, -1.775], [-7.596, 0.123, -1.775], [-4.557, 0.123, -1.775], [-1.519, 0.123, -1.775], [-12.153, 4.341, -1.445], [-9.115, 4.341, -1.445], [-6.076, 4.341, -1.445], [-3.038, 4.341, -1.445], [-10.634, 3.348, -1.156], [-7.596, 3.348, -1.156], [-4.557, 3.348, -1.156], [-1.519, 3.348, -1.156], [-12.153, 0.476, -0.616], [-9.115, 0.476, -0.616], [-6.076, 0.476, -0.616], [-3.038, 0.476, -0.616], [-10.634, 2.88, 0.616], [-7.596, 2.88, 0.616], [-4.557, 2.88, 0.616], [-1.519, 2.88, 0.616], [-12.153, 0.008, 1.156], [-9.115, 0.008, 1.156], [-6.076, 0.008, 1.156], [-3.038, 0.008, 1.156], [-12.153, 5.143, 1.445], [-9.115, 5.143, 1.445], [-6.076, 5.143, 1.445], [-3.038, 5.143, 1.445], [-12.153, 3.233, 1.775], [-9.115, 3.233, 1.775], [-6.076, 3.233, 1.775], [-3.038, 3.233, 1.775], [-12.153, 1.343, 2.462], [-9.115, 1.343, 2.462], [-6.076, 1.343, 2.462], [-3.038, 1.343, 2.462], [-10.634, 3.399, 3.178], [-7.596, 3.399, 3.178], [-4.557, 3.399, 3.178], [-1.519, 3.399, 3.178], [-10.634, 1.509, 3.866], [-7.596, 1.509, 3.866], [-4.557, 1.509, 3.866], [-1.519, 1.509, 3.866], [-12.153, 5.727, 4.196], [-9.115, 5.727, 4.196], [-6.076, 5.727, 4.196], [-3.038, 5.727, 4.196], [-10.634, 4.734, 4.484], [-7.596, 4.734, 4.484], [-4.557, 4.734, 4.484], [-1.519, 4.734, 4.484], [-12.155, 1.886, 5.022], [-9.11, 1.884, 5.028], [-6.075, 1.87, 5.039], [-3.042, 1.872, 5.031], [-10.631, 4.272, 6.264], [-7.589, 4.296, 6.282], [-4.561, 4.265, 6.263], [-1.526, 4.256, 6.258], [-3.033, 1.395, 6.791], [-6.075, 1.389, 6.802], [-9.116, 1.41, 6.794], [-12.151, 1.421, 6.788], [-10.638, 0.415, 7.063], [-1.512, 0.418, 7.103], [-7.599, 0.418, 7.126], [-4.551, 0.421, 7.163], [-3.037, 4.634, 7.398], [-12.156, 4.645, 7.399], [-9.125, 4.642, 7.419], [-6.069, 4.628, 7.424], [-9.101, 2.757, 8.093], [-12.161, 2.764, 8.085], [-3.049, 2.718, 8.124], [-6.077, 2.714, 8.135], [-4.552, 4.758, 8.811], [-1.55, 4.793, 8.81], [-10.645, 4.824, 8.841], [-7.566, 4.775, 8.886], [-4.535, 2.847, 9.458], [-7.622, 2.878, 9.5], [-1.492, 2.921, 9.486], [-10.639, 2.942, 9.505], [-10.664, 1.038, 9.741], [-1.54, 1.037, 9.85], [-7.588, 0.982, 9.893], [-4.57, 0.968, 10.011], [-1.526, 6.145, 10.121], [-4.524, 6.066, 10.157], [-7.631, 6.037, 10.246], [-10.705, 6.14, 10.199], [-9.124, 3.218, 10.661], [-12.153, 3.255, 10.673], [-6.028, 3.169, 10.738], [-3.013, 3.156, 10.764], [-2.972, 4.91, 11.947], [-5.477, 4.607, 12.022], [-5.974, 1.945, 12.234], [-12.668, 5.661, 12.399], [-2.868, 2.151, 12.412], [-12.118, 2.754, 12.457], [-9.182, 3.489, 12.512], [-8.638, 0.218, 12.656], [-7.69, 5.618, 12.831], [-1.008, 0.833, 13.849], [-10.402, 1.595, 14.105], [-4.671, 3.176, 14.162], [-1.84, 3.925, 14.161], [-3.725, 0.221, 13.996], [-11.122, 4.492, 14.24], [-7.57, 2.255, 14.203], [-2.79, 1.895, 15.814], [-3.616, 5.18, 15.735], [-6.676, 4.522, 15.375], [-9.245, 3.596, 15.747], [-12.248, 2.609, 15.826], [-5.663, 1.033, 15.629], [-8.477, 0.28, 15.702], [-12.959, 5.849, 15.769], [-4.722, 3.175, 17.13], [-3.924, 0.001, 17.542], [-8.202, 5.395, 17.465], [-11.082, 4.631, 17.452], [-1.819, 3.907, 17.378], [-7.445, 2.342, 17.213], [-10.304, 1.587, 17.317], [-1.084, 0.777, 17.586], [-2.976, 2.062, 19.025], [-3.658, 4.867, 19.096], [-6.425, 4.077, 19.071], [-9.223, 3.405, 19.054], [-12.092, 2.744, 19.066], [-5.742, 1.352, 19.047], [-8.487, 0.542, 19.014], [-12.865, 5.774, 19.061], [-4.689, 3.06, 20.881], [-3.915, 0.047, 20.667], [-8.223, 5.412, 20.613], [-11.06, 4.71, 20.722], [-1.808, 3.82, 20.717], [-7.524, 2.346, 20.94], [-10.287, 1.533, 20.721], [-1.028, 0.802, 20.633], [-2.838, 1.72, 22.398], [-3.59, 5.084, 22.34], [-6.452, 4.432, 22.443], [-9.365, 3.719, 22.466], [-12.087, 2.793, 22.284], [-5.704, 0.963, 22.52], [-8.384, 0.262, 22.552], [-12.877, 5.686, 22.407]]}, "structure_relaxed_in_r2scan": {"lattice_angstrom": [[-1.519, 6.128, 0.0], [-12.153, 0.0, 0.0], [-1.314, -1.765, 38.902]], "species": ["Au", "Au", "Au", "Au", "Au", "Au", "Au", "Au", "Zn", "Zn", "Zn", "Zn", "Zn", "Zn", "Zn", "Zn", "Ga", "O", "O", "O", "O", "O", "O", "O", "O", "Ga", "Ga", "Ga", "Ga", "O", "O", "O", "O", "Ga", "Ga", "Ga", "Ga", "O", "O", "O", "O", "O", "O", "O", "O", "Ga", "Ga", "Ga", "Ga", "O", "O", "O", "O", "Ga", "Ga", "Ga", "Ga", "O", "O", "O", "O", "O", "O", "O", "O", "Ga", "Ga", "Ga", "Ga", "O", "O", "O", "O", "Ga", "Ga", "Ga", "Ga", "O", "O", "O", "O", "O", "O", "O", "O", "Ga", "Ga", "Ga", "Ga", "O", "O", "O", "O", "Ga", "Ga", "Ga", "Ga", "O", "O", "O", "O", "O", "O", "O", "O", "Ga", "Ga", "Ga", "Ga", "O", "O", "O", "O", "Ga", "Ga", "Ga", "Ga", "O", "O", "O", "O", "O", "O", "O", "O", "Ga", "Ga", "Ga", "Ga", "O", "O", "O", "O", "Ga", "Ga", "Ga", "Ga", "O", "O", "O", "O", "O", "O", "O", "O", "Ga", "Ga", "Ga", "Ga", "O", "O", "O", "O", "Ga", "Ga", "Ga", "Ga", "O", "O", "O", "O", "O", "O", "O", "O", "Ga", "Ga", "Ga", "Ga", "O", "O", "O", "O", "Ga", "Ga", "Ga", "Ga", "O", "O", "O", "O", "Zn", "Zn", "Zn", "Zn", "Zn", "Zn", "Zn", "Zn", "Au", "Au", "Au", "Au", "Au", "Au", "Au", "Au", "Zn", "Zn", "Zn", "Zn", "Zn", "Zn", "Zn", "Zn", "Au", "Au", "Au", "Au", "Au", "Au", "Au", "Au", "Zn", "Zn", "Zn", "Zn", "Zn", "Zn", "Zn", "Zn", "Au", "Au", "Au", "Au", "Au", "Au", "Au", "Au", "Zn", "Zn", "Zn", "Zn", "Zn", "Zn", "Zn", "Zn"], "cartesian_positions_angstrom": [[-8.964, 3.377, -15.181], [-12.599, 5.405, -14.946], [-6.153, 4.19, -15.008], [-3.261, 4.747, -14.956], [-11.757, 2.723, -15.301], [-5.872, 0.563, -14.116], [-3.068, 0.806, -13.739], [-8.736, 0.545, -14.117], [-0.481, 0.888, -13.754], [-1.706, 3.06, -13.637], [-4.554, 2.811, -13.46], [-7.339, 2.535, -13.244], [-10.386, 2.386, -13.142], [-12.029, 5.352, -12.37], [-9.091, 5.252, -12.316], [-6.151, 5.278, -12.286], [-3.111, 5.268, -12.199], [-1.584, 4.109, -11.897], [-7.599, 3.917, -11.868], [-4.528, 4.031, -11.825], [-10.62, 3.896, -11.908], [-10.62, 0.099, -10.672], [-7.588, 0.054, -10.638], [-4.558, 0.065, -10.616], [-1.524, 0.064, -10.622], [-1.519, 3.352, -10.164], [-4.56, 3.32, -10.08], [-7.604, 3.334, -10.092], [-10.638, 3.34, -10.122], [-6.08, 2.333, -9.946], [-12.167, 2.337, -9.992], [-3.028, 2.34, -9.954], [-9.122, 2.335, -9.929], [-6.083, 0.417, -9.548], [-9.104, 0.421, -9.563], [-12.124, 0.431, -9.541], [-3.059, 0.437, -9.515], [-1.514, 4.654, -8.826], [-10.642, 4.651, -8.807], [-4.554, 4.652, -8.788], [-7.594, 4.649, -8.783], [-10.64, 0.613, -8.116], [-1.516, 0.613, -8.118], [-7.597, 0.611, -8.104], [-4.553, 0.617, -8.095], [-12.153, 4.846, -7.428], [-3.036, 4.85, -7.423], [-6.078, 4.854, -7.407], [-9.116, 4.853, -7.415], [-12.152, 2.926, -7.121], [-3.037, 2.932, -7.111], [-6.077, 2.933, -7.102], [-9.115, 2.933, -7.101], [-10.633, 1.938, -6.805], [-7.596, 1.938, -6.802], [-1.518, 1.939, -6.808], [-4.558, 1.946, -6.793], [-1.518, 5.2, -6.262], [-10.638, 5.206, -6.258], [-7.597, 5.214, -6.251], [-4.553, 5.21, -6.254], [-10.635, 1.493, -5.024], [-7.596, 1.493, -5.021], [-4.557, 1.493, -5.018], [-1.518, 1.495, -5.026], [-1.519, 4.751, -4.484], [-10.634, 4.751, -4.484], [-7.596, 4.751, -4.484], [-4.557, 4.751, -4.484], [-12.153, 3.757, -4.196], [-9.115, 3.757, -4.196], [-6.076, 3.757, -4.196], [-3.038, 3.757, -4.196], [-12.153, 1.848, -3.866], [-9.115, 1.848, -3.866], [-6.076, 1.848, -3.866], [-3.038, 1.848, -3.866], [-1.519, 6.085, -3.178], [-10.634, 6.085, -3.178], [-7.596, 6.085, -3.178], [-4.557, 6.085, -3.178], [-10.634, 2.013, -2.462], [-7.596, 2.013, -2.462], [-4.557, 2.013, -2.462], [-1.519, 2.013, -2.462], [-10.634, 0.123, -1.775], [-7.596, 0.123, -1.775], [-4.557, 0.123, -1.775], [-1.519, 0.123, -1.775], [-12.153, 4.341, -1.445], [-9.115, 4.341, -1.445], [-6.076, 4.341, -1.445], [-3.038, 4.341, -1.445], [-10.634, 3.348, -1.156], [-7.596, 3.348, -1.156], [-4.557, 3.348, -1.156], [-1.519, 3.348, -1.156], [-12.153, 0.476, -0.616], [-9.115, 0.476, -0.616], [-6.076, 0.476, -0.616], [-3.038, 0.476, -0.616], [-10.634, 2.88, 0.616], [-7.596, 2.88, 0.616], [-4.557, 2.88, 0.616], [-1.519, 2.88, 0.616], [-12.153, 0.008, 1.156], [-9.115, 0.008, 1.156], [-6.076, 0.008, 1.156], [-3.038, 0.008, 1.156], [-12.153, 5.143, 1.445], [-9.115, 5.143, 1.445], [-6.076, 5.143, 1.445], [-3.038, 5.143, 1.445], [-12.153, 3.233, 1.775], [-9.115, 3.233, 1.775], [-6.076, 3.233, 1.775], [-3.038, 3.233, 1.775], [-12.153, 1.343, 2.462], [-9.115, 1.343, 2.462], [-6.076, 1.343, 2.462], [-3.038, 1.343, 2.462], [-10.634, 3.399, 3.178], [-7.596, 3.399, 3.178], [-4.557, 3.399, 3.178], [-1.519, 3.399, 3.178], [-10.634, 1.509, 3.866], [-7.596, 1.509, 3.866], [-4.557, 1.509, 3.866], [-1.519, 1.509, 3.866], [-12.153, 5.727, 4.196], [-9.115, 5.727, 4.196], [-6.076, 5.727, 4.196], [-3.038, 5.727, 4.196], [-10.634, 4.734, 4.484], [-7.596, 4.734, 4.484], [-4.557, 4.734, 4.484], [-1.519, 4.734, 4.484], [-12.154, 1.865, 5.015], [-9.11, 1.86, 5.024], [-6.076, 1.849, 5.032], [-3.043, 1.853, 5.024], [-10.63, 4.267, 6.257], [-7.594, 4.288, 6.273], [-4.566, 4.252, 6.248], [-1.524, 4.246, 6.244], [-3.037, 1.368, 6.79], [-6.08, 1.366, 6.803], [-9.118, 1.388, 6.801], [-12.153, 1.395, 6.789], [-10.639, 0.39, 7.043], [-1.514, 0.389, 7.064], [-7.602, 0.392, 7.108], [-4.556, 0.392, 7.133], [-3.039, 4.608, 7.396], [-12.155, 4.622, 7.41], [-9.126, 4.616, 7.44], [-6.075, 4.601, 7.433], [-9.102, 2.731, 8.092], [-12.162, 2.74, 8.073], [-3.054, 2.7, 8.099], [-6.081, 2.693, 8.121], [-4.555, 4.74, 8.786], [-1.549, 4.774, 8.788], [-10.648, 4.801, 8.838], [-7.573, 4.756, 8.884], [-4.535, 2.825, 9.448], [-7.624, 2.852, 9.525], [-1.493, 2.893, 9.475], [-10.642, 2.91, 9.522], [-10.672, 1.0, 9.726], [-1.546, 1.001, 9.791], [-7.601, 0.949, 9.893], [-4.563, 0.941, 9.976], [-1.537, 6.115, 10.13], [-4.521, 6.039, 10.166], [-7.634, 6.02, 10.268], [-10.713, 6.108, 10.233], [-9.133, 3.188, 10.662], [-12.165, 3.214, 10.656], [-6.024, 3.133, 10.717], [-3.01, 3.125, 10.726], [-2.994, 4.865, 11.91], [-5.546, 4.621, 12.009], [-5.846, 1.928, 12.246], [-12.735, 5.77, 12.439], [-2.828, 2.172, 12.437], [-12.21, 2.85, 12.495], [-9.171, 3.526, 12.519], [-8.685, 0.177, 12.693], [-7.727, 5.642, 12.867], [-1.04, 0.867, 13.851], [-10.42, 1.666, 14.035], [-4.667, 3.278, 14.113], [-1.902, 3.991, 14.171], [-3.764, 0.281, 14.011], [-11.262, 4.524, 14.33], [-7.533, 2.283, 14.141], [-2.761, 1.878, 15.864], [-3.596, 5.3, 15.768], [-6.672, 4.528, 15.406], [-9.211, 3.675, 15.622], [-12.233, 2.57, 15.863], [-5.686, 1.021, 15.638], [-8.425, 0.294, 15.587], [-13.039, 5.974, 15.792], [-4.71, 3.22, 17.03], [-3.949, -0.003, 17.541], [-8.272, 5.431, 17.456], [-11.099, 4.69, 17.397], [-1.803, 3.922, 17.304], [-7.418, 2.401, 17.13], [-10.188, 1.634, 17.228], [-1.062, 0.868, 17.718], [-3.044, 2.119, 19.0], [-3.608, 4.885, 19.046], [-6.473, 4.089, 18.999], [-9.194, 3.411, 19.033], [-12.046, 2.822, 19.081], [-5.757, 1.402, 18.989], [-8.451, 0.684, 19.022], [-12.844, 5.81, 19.071], [-4.766, 3.15, 20.819], [-3.906, 0.039, 20.591], [-8.169, 5.463, 20.607], [-10.931, 4.818, 20.576], [-1.819, 3.817, 20.726], [-7.513, 2.365, 20.965], [-10.301, 1.595, 20.754], [-1.035, 0.849, 20.665], [-2.958, 1.824, 22.279], [-3.672, 5.064, 22.342], [-6.474, 4.511, 22.526], [-9.34, 3.73, 22.448], [-11.944, 3.064, 22.323], [-5.604, 1.025, 22.478], [-8.319, 0.217, 22.574], [-12.781, 5.636, 22.306]]}}, {"contact_face": "(100)", "contact_strains_percent": [-2.7, -3.5], "area_angstrom2": 74.5, "formula": "Au32Ga64O100Zn37", "electron_barrier_eV": 1.29, "hole_barrier_eV": 2.9, "interface_energy_J_per_m2": 0.4, "rough_electron_barriers_at_the_semiconductors_upper_and_lower_faces_from_the_field_in_its_middle_eV": [1.4, 1.17], "k_mesh": [4, 2, 1], "largest_force_eV_per_angstrom": 0.115, "relaxation_settled": true, "thickest_mixed_layer_angstrom": 0.0, "contact_atoms": 69, "contact_atoms_over_3.6_angstrom_from_the_semiconductors": 46, "structure_from_the_learned_potential": {"lattice_angstrom": [[-6.077, 0.0, 0.0], [0.0, -12.256, 0.0], [-0.799, -4.812, 38.223]], "species": ["Au", "Au", "Au", "Au", "Au", "Au", "Au", "Au", "Zn", "Zn", "Zn", "Zn", "Zn", "O", "O", "O", "O", "Ga", "Ga", "Ga", "Ga", "O", "O", "O", "O", "Ga", "Ga", "Ga", "Ga", "O", "O", "O", "O", "O", "O", "O", "O", "Ga", "Ga", "Ga", "Ga", "O", "O", "O", "O", "Ga", "Ga", "Ga", "Ga", "O", "O", "O", "O", "O", "O", "O", "O", "Ga", "Ga", "Ga", "Ga", "O", "O", "O", "O", "Ga", "Ga", "Ga", "Ga", "O", "O", "O", "O", "O", "O", "O", "O", "Ga", "Ga", "Ga", "Ga", "O", "O", "O", "O", "Ga", "Ga", "Ga", "Ga", "O", "O", "O", "O", "O", "O", "O", "O", "Ga", "Ga", "Ga", "Ga", "O", "O", "O", "O", "Ga", "Ga", "Ga", "Ga", "O", "O", "O", "O", "O", "O", "O", "O", "Ga", "Ga", "Ga", "Ga", "O", "O", "O", "O", "Ga", "Ga", "Ga", "Ga", "O", "O", "O", "O", "O", "O", "O", "O", "Ga", "Ga", "Ga", "Ga", "O", "O", "O", "O", "Ga", "Ga", "Ga", "Ga", "O", "O", "O", "O", "O", "O", "O", "O", "Ga", "Ga", "Ga", "Ga", "O", "O", "O", "O", "Ga", "Ga", "Ga", "Ga", "O", "O", "O", "O", "O", "O", "O", "O", "Zn", "Zn", "Zn", "Zn", "Zn", "Zn", "Zn", "Zn", "Au", "Au", "Au", "Au", "Au", "Au", "Au", "Au", "Zn", "Zn", "Zn", "Zn", "Zn", "Zn", "Zn", "Zn", "Au", "Au", "Au", "Au", "Au", "Au", "Au", "Au", "Zn", "Zn", "Zn", "Zn", "Zn", "Zn", "Zn", "Zn", "Au", "Au", "Au", "Au", "Au", "Au", "Au", "Au", "Zn", "Zn", "Zn", "Zn", "Zn", "Zn", "Zn", "Zn"], "cartesian_positions_angstrom": [[-6.05, -5.203, -14.016], [-3.057, -5.202, -14.019], [-3.026, -11.227, -13.879], [-6.078, -11.226, -13.88], [-6.044, -2.567, -12.812], [-3.063, -2.565, -12.813], [-4.55, -9.065, -12.775], [-1.512, -9.03, -12.763], [-4.553, -0.486, -12.335], [-1.514, -0.514, -12.334], [-6.025, -7.103, -12.159], [-3.07, -7.104, -12.161], [-1.517, -4.634, -11.898], [-0.081, -5.864, -10.718], [-2.958, -5.863, -10.718], [-1.522, -12.09, -10.6], [-4.56, -12.093, -10.592], [-6.045, -2.667, -10.24], [-3.068, -2.668, -10.242], [-1.521, -8.927, -10.198], [-4.559, -8.92, -10.195], [-1.519, -3.736, -10.006], [-4.557, -3.715, -9.874], [-6.076, -9.873, -9.777], [-3.043, -9.873, -9.777], [-4.558, -5.614, -9.551], [-3.039, -11.785, -9.478], [-6.08, -11.784, -9.478], [-1.52, -5.695, -9.368], [-4.559, -7.514, -8.918], [-0.005, -1.45, -8.836], [-3.037, -1.451, -8.836], [-1.521, -7.581, -8.847], [-6.075, -5.495, -8.115], [-3.04, -5.495, -8.115], [-1.52, -11.641, -8.069], [-4.559, -11.649, -8.066], [-1.521, -1.283, -7.421], [-4.559, -1.284, -7.416], [-6.071, -7.419, -7.42], [-3.046, -7.419, -7.42], [-1.52, -3.209, -7.168], [-4.558, -3.195, -7.116], [-3.044, -9.306, -7.083], [-6.071, -9.306, -7.083], [-1.52, -10.298, -6.787], [-4.558, -10.311, -6.782], [-6.076, -4.163, -6.788], [-3.04, -4.164, -6.788], [-4.558, -7.038, -6.279], [-3.036, -0.946, -6.268], [-1.52, -7.036, -6.276], [-0.004, -0.946, -6.268], [-4.558, -10.783, -5.019], [-3.037, -4.649, -5.03], [-1.519, -10.776, -5.024], [-0.002, -4.649, -5.03], [-4.557, -7.505, -4.484], [-3.038, -1.377, -4.484], [-1.519, -7.505, -4.484], [0.0, -1.377, -4.484], [-4.557, -2.371, -4.196], [-3.038, -8.498, -4.196], [-1.519, -2.371, -4.196], [0.0, -8.498, -4.196], [-4.557, -4.28, -3.866], [-3.038, -10.408, -3.866], [-1.519, -4.28, -3.866], [0.0, -10.408, -3.866], [-4.557, -6.171, -3.178], [-3.038, -0.043, -3.178], [-1.519, -6.171, -3.178], [0.0, -0.043, -3.178], [-4.557, -10.242, -2.462], [-3.038, -4.115, -2.462], [-1.519, -10.242, -2.462], [0.0, -4.115, -2.462], [-4.557, -12.133, -1.775], [-3.038, -6.005, -1.775], [-1.519, -12.133, -1.775], [0.0, -6.005, -1.775], [-4.557, -1.787, -1.445], [-3.038, -7.915, -1.445], [-1.519, -1.787, -1.445], [0.0, -7.915, -1.445], [-4.557, -8.908, -1.156], [-3.038, -2.78, -1.156], [-1.519, -8.908, -1.156], [0.0, -2.78, -1.156], [-4.557, -5.652, -0.616], [-3.038, -11.78, -0.616], [-1.519, -5.652, -0.616], [0.0, -11.78, -0.616], [-4.557, -9.376, 0.616], [-3.038, -3.248, 0.616], [-1.519, -9.376, 0.616], [0.0, -3.248, 0.616], [-4.557, -6.119, 1.156], [-3.038, -12.247, 1.156], [-1.519, -6.119, 1.156], [0.0, -12.247, 1.156], [-4.557, -0.985, 1.445], [-3.038, -7.113, 1.445], [-1.519, -0.985, 1.445], [0.0, -7.113, 1.445], [-4.557, -2.894, 1.775], [-3.038, -9.022, 1.775], [-1.519, -2.894, 1.775], [0.0, -9.022, 1.775], [-4.557, -4.785, 2.462], [-3.038, -10.913, 2.462], [-1.519, -4.785, 2.462], [0.0, -10.913, 2.462], [-4.557, -8.857, 3.178], [-3.038, -2.729, 3.178], [-1.519, -8.857, 3.178], [0.0, -2.729, 3.178], [-4.557, -10.747, 3.866], [-3.038, -4.619, 3.866], [-1.519, -10.747, 3.866], [0.0, -4.619, 3.866], [-4.557, -0.401, 4.196], [-3.038, -6.529, 4.196], [-1.519, -0.401, 4.196], [0.0, -6.529, 4.196], [-4.557, -7.522, 4.484], [-3.038, -1.394, 4.484], [-1.519, -7.522, 4.484], [0.0, -1.394, 4.484], [-4.557, -4.255, 5.033], [-3.038, -10.386, 5.033], [-1.518, -4.255, 5.033], [0.0, -10.386, 5.034], [-4.554, -7.993, 6.257], [-3.04, -1.86, 6.261], [-1.517, -7.993, 6.257], [-0.002, -1.86, 6.261], [-3.038, -10.841, 6.805], [0.0, -10.84, 6.806], [-1.515, -4.71, 6.805], [-4.553, -4.71, 6.805], [-4.558, -11.835, 7.139], [-3.035, -5.707, 7.134], [-6.073, -5.706, 7.134], [-1.519, -11.835, 7.139], [-3.036, -7.636, 7.401], [-6.075, -7.635, 7.4], [-1.521, -1.505, 7.406], [-4.559, -1.505, 7.406], [-4.562, -3.384, 8.123], [-6.07, -9.516, 8.123], [-1.524, -3.384, 8.123], [-3.033, -9.516, 8.122], [-3.034, -1.313, 8.817], [-1.522, -7.442, 8.802], [-6.073, -1.313, 8.816], [-4.561, -7.443, 8.802], [-4.554, -9.321, 9.56], [-1.516, -9.321, 9.56], [-3.043, -3.19, 9.562], [-0.005, -3.19, 9.562], [-1.48, -11.228, 9.955], [-0.038, -5.1, 9.94], [-4.518, -11.228, 9.955], [-3.076, -5.1, 9.94], [-2.998, -12.226, 10.072], [-6.036, -12.225, 10.072], [-1.558, -6.097, 10.05], [-4.597, -6.097, 10.05], [-0.001, -9.0, 10.685], [-3.039, -9.0, 10.686], [-1.52, -2.89, 10.696], [-4.559, -2.89, 10.696], [-2.905, -0.566, 11.853], [-1.654, -6.679, 11.835], [-5.943, -0.566, 11.853], [-4.692, -6.679, 11.835], [-0.12, -7.987, 12.28], [-4.44, -1.88, 12.295], [-3.158, -7.987, 12.28], [-1.402, -1.881, 12.296], [-2.014, -5.242, 13.078], [-5.052, -5.242, 13.079], [-2.538, -11.427, 13.147], [-5.576, -11.426, 13.147], [-0.999, -9.59, 14.174], [-3.532, -3.487, 14.203], [-4.037, -9.59, 14.173], [-0.494, -3.487, 14.203], [-3.984, -0.727, 14.877], [-0.609, -6.749, 14.848], [-0.946, -0.727, 14.877], [-3.647, -6.749, 14.849], [-5.318, -8.452, 16.235], [-5.252, -5.014, 16.205], [-5.393, -2.327, 16.386], [-5.425, -11.202, 16.132], [-2.28, -8.453, 16.236], [-2.213, -5.014, 16.205], [-2.354, -2.326, 16.386], [-2.386, -11.203, 16.134], [-3.827, -6.792, 17.845], [-3.828, -3.752, 18.1], [-3.844, -0.612, 17.929], [-3.84, -9.878, 17.939], [-0.787, -6.792, 17.845], [-0.791, -3.752, 18.101], [-0.804, -0.611, 17.929], [-0.8, -9.878, 17.939], [-5.35, -8.306, 19.573], [-5.344, -5.428, 19.618], [-5.352, -2.049, 19.673], [-5.36, -11.341, 19.644], [-2.312, -8.306, 19.57], [-2.306, -5.432, 19.618], [-2.315, -2.045, 19.674], [-2.321, -11.341, 19.642], [-3.828, -6.891, 21.363], [-3.826, -3.777, 21.13], [-3.836, -0.48, 21.378], [-3.835, -9.797, 21.292], [-0.788, -6.889, 21.36], [-0.793, -3.777, 21.13], [-0.8, -0.481, 21.377], [-0.8, -9.797, 21.292], [-5.35, -8.09, 23.207], [-5.35, -5.344, 22.907], [-5.351, -2.238, 22.77], [-5.355, -11.986, 23.465], [-2.309, -8.105, 23.194], [-2.311, -5.356, 22.912], [-2.313, -2.226, 22.779], [-2.315, -11.97, 23.474]]}, "structure_relaxed_in_r2scan": {"lattice_angstrom": [[-6.077, 0.0, 0.0], [0.0, -12.256, 0.0], [-0.821, -4.721, 38.239]], "species": ["Au", "Au", "Au", "Au", "Au", "Au", "Au", "Au", "Zn", "Zn", "Zn", "Zn", "Zn", "O", "O", "O", "O", "Ga", "Ga", "Ga", "Ga", "O", "O", "O", "O", "Ga", "Ga", "Ga", "Ga", "O", "O", "O", "O", "O", "O", "O", "O", "Ga", "Ga", "Ga", "Ga", "O", "O", "O", "O", "Ga", "Ga", "Ga", "Ga", "O", "O", "O", "O", "O", "O", "O", "O", "Ga", "Ga", "Ga", "Ga", "O", "O", "O", "O", "Ga", "Ga", "Ga", "Ga", "O", "O", "O", "O", "O", "O", "O", "O", "Ga", "Ga", "Ga", "Ga", "O", "O", "O", "O", "Ga", "Ga", "Ga", "Ga", "O", "O", "O", "O", "O", "O", "O", "O", "Ga", "Ga", "Ga", "Ga", "O", "O", "O", "O", "Ga", "Ga", "Ga", "Ga", "O", "O", "O", "O", "O", "O", "O", "O", "Ga", "Ga", "Ga", "Ga", "O", "O", "O", "O", "Ga", "Ga", "Ga", "Ga", "O", "O", "O", "O", "O", "O", "O", "O", "Ga", "Ga", "Ga", "Ga", "O", "O", "O", "O", "Ga", "Ga", "Ga", "Ga", "O", "O", "O", "O", "O", "O", "O", "O", "Ga", "Ga", "Ga", "Ga", "O", "O", "O", "O", "Ga", "Ga", "Ga", "Ga", "O", "O", "O", "O", "O", "O", "O", "O", "Zn", "Zn", "Zn", "Zn", "Zn", "Zn", "Zn", "Zn", "Au", "Au", "Au", "Au", "Au", "Au", "Au", "Au", "Zn", "Zn", "Zn", "Zn", "Zn", "Zn", "Zn", "Zn", "Au", "Au", "Au", "Au", "Au", "Au", "Au", "Au", "Zn", "Zn", "Zn", "Zn", "Zn", "Zn", "Zn", "Zn", "Au", "Au", "Au", "Au", "Au", "Au", "Au", "Au", "Zn", "Zn", "Zn", "Zn", "Zn", "Zn", "Zn", "Zn"], "cartesian_positions_angstrom": [[-6.067, -5.228, -13.998], [-3.029, -5.225, -14.003], [-3.023, -11.275, -13.916], [-6.07, -11.284, -13.918], [-6.06, -2.555, -12.829], [-3.081, -2.56, -12.827], [-4.564, -9.042, -12.826], [-1.526, -8.996, -12.806], [-4.553, -0.478, -12.32], [-1.52, -0.497, -12.324], [-6.023, -7.097, -12.153], [-3.105, -7.094, -12.157], [-1.517, -4.643, -11.891], [-0.074, -5.871, -10.69], [-2.963, -5.871, -10.693], [-1.519, -12.073, -10.588], [-4.557, -12.08, -10.579], [-6.042, -2.652, -10.262], [-3.067, -2.652, -10.261], [-1.519, -8.918, -10.227], [-4.558, -8.908, -10.219], [-1.516, -3.74, -10.017], [-4.555, -3.707, -9.87], [-6.073, -9.859, -9.769], [-3.042, -9.859, -9.77], [-4.556, -5.598, -9.545], [-3.036, -11.765, -9.48], [-6.078, -11.766, -9.48], [-1.519, -5.686, -9.362], [-4.558, -7.512, -8.89], [-0.003, -1.443, -8.823], [-3.034, -1.443, -8.822], [-1.519, -7.578, -8.828], [-6.075, -5.486, -8.1], [-3.038, -5.486, -8.1], [-1.519, -11.628, -8.058], [-4.557, -11.637, -8.055], [-1.519, -1.269, -7.433], [-4.557, -1.272, -7.43], [-6.068, -7.41, -7.432], [-3.046, -7.41, -7.432], [-1.519, -3.195, -7.142], [-4.557, -3.181, -7.087], [-3.044, -9.294, -7.057], [-6.07, -9.294, -7.057], [-1.519, -10.283, -6.788], [-4.557, -10.298, -6.783], [-6.075, -4.152, -6.788], [-3.04, -4.152, -6.788], [-4.557, -7.038, -6.269], [-3.035, -0.943, -6.26], [-1.519, -7.038, -6.266], [-0.003, -0.943, -6.26], [-4.557, -10.768, -5.011], [-3.037, -4.633, -5.022], [-1.519, -10.76, -5.016], [-0.001, -4.633, -5.022], [-4.557, -7.505, -4.484], [-3.038, -1.377, -4.484], [-1.519, -7.505, -4.484], [0.0, -1.377, -4.484], [-4.557, -2.371, -4.196], [-3.038, -8.498, -4.196], [-1.519, -2.371, -4.196], [0.0, -8.498, -4.196], [-4.557, -4.28, -3.866], [-3.038, -10.408, -3.866], [-1.519, -4.28, -3.866], [0.0, -10.408, -3.866], [-4.557, -6.171, -3.178], [-3.038, -0.043, -3.178], [-1.519, -6.171, -3.178], [0.0, -0.043, -3.178], [-4.557, -10.242, -2.462], [-3.038, -4.115, -2.462], [-1.519, -10.242, -2.462], [0.0, -4.115, -2.462], [-4.557, -12.133, -1.775], [-3.038, -6.005, -1.775], [-1.519, -12.133, -1.775], [0.0, -6.005, -1.775], [-4.557, -1.787, -1.445], [-3.038, -7.915, -1.445], [-1.519, -1.787, -1.445], [0.0, -7.915, -1.445], [-4.557, -8.908, -1.156], [-3.038, -2.78, -1.156], [-1.519, -8.908, -1.156], [0.0, -2.78, -1.156], [-4.557, -5.652, -0.616], [-3.038, -11.78, -0.616], [-1.519, -5.652, -0.616], [0.0, -11.78, -0.616], [-4.557, -9.376, 0.616], [-3.038, -3.248, 0.616], [-1.519, -9.376, 0.616], [0.0, -3.248, 0.616], [-4.557, -6.119, 1.156], [-3.038, -12.247, 1.156], [-1.519, -6.119, 1.156], [0.0, -12.247, 1.156], [-4.557, -0.985, 1.445], [-3.038, -7.113, 1.445], [-1.519, -0.985, 1.445], [0.0, -7.113, 1.445], [-4.557, -2.894, 1.775], [-3.038, -9.022, 1.775], [-1.519, -2.894, 1.775], [0.0, -9.022, 1.775], [-4.557, -4.785, 2.462], [-3.038, -10.913, 2.462], [-1.519, -4.785, 2.462], [0.0, -10.913, 2.462], [-4.557, -8.857, 3.178], [-3.038, -2.729, 3.178], [-1.519, -8.857, 3.178], [0.0, -2.729, 3.178], [-4.557, -10.747, 3.866], [-3.038, -4.619, 3.866], [-1.519, -10.747, 3.866], [0.0, -4.619, 3.866], [-4.557, -0.401, 4.196], [-3.038, -6.529, 4.196], [-1.519, -0.401, 4.196], [0.0, -6.529, 4.196], [-4.557, -7.522, 4.484], [-3.038, -1.394, 4.484], [-1.519, -7.522, 4.484], [0.0, -1.394, 4.484], [-4.557, -4.273, 5.025], [-3.038, -10.403, 5.024], [-1.518, -4.273, 5.025], [0.0, -10.403, 5.024], [-4.553, -7.998, 6.248], [-3.036, -1.867, 6.253], [-1.515, -7.998, 6.248], [0.002, -1.867, 6.253], [-3.036, -10.862, 6.804], [0.003, -10.861, 6.804], [-1.516, -4.726, 6.806], [-4.554, -4.726, 6.806], [-4.555, -11.855, 7.108], [-3.034, -5.723, 7.108], [-6.073, -5.723, 7.108], [-1.516, -11.855, 7.108], [-3.034, -7.651, 7.407], [-6.072, -7.65, 7.407], [-1.515, -1.521, 7.417], [-4.553, -1.521, 7.417], [-4.557, -3.401, 8.115], [-6.065, -9.532, 8.105], [-1.518, -3.401, 8.115], [-3.027, -9.532, 8.104], [-3.026, -1.322, 8.804], [-1.516, -7.45, 8.785], [-6.064, -1.321, 8.804], [-4.555, -7.451, 8.786], [-4.552, -9.344, 9.552], [-1.515, -9.344, 9.552], [-3.022, -3.206, 9.567], [0.016, -3.206, 9.566], [-1.468, -11.255, 9.944], [-0.025, -5.122, 9.943], [-4.506, -11.255, 9.944], [-3.064, -5.122, 9.943], [-2.985, -12.256, 10.104], [-6.023, -12.256, 10.103], [-1.546, -6.127, 10.071], [-4.584, -6.128, 10.073], [-0.0, -9.003, 10.646], [-3.039, -8.999, 10.646], [-1.497, -2.881, 10.672], [-4.536, -2.881, 10.672], [-2.86, -0.605, 11.872], [-1.663, -6.722, 11.844], [-5.897, -0.6, 11.874], [-4.704, -6.722, 11.847], [-0.12, -8.04, 12.284], [-4.39, -1.929, 12.324], [-3.154, -8.04, 12.286], [-1.35, -1.929, 12.323], [-2.12, -5.254, 13.061], [-5.163, -5.244, 13.049], [-2.502, -11.437, 13.172], [-5.541, -11.424, 13.162], [-0.948, -9.575, 14.195], [-3.682, -3.541, 14.276], [-3.983, -9.579, 14.195], [-0.636, -3.537, 14.274], [-3.961, -0.726, 14.898], [-0.66, -6.652, 14.893], [-0.934, -0.724, 14.892], [-3.687, -6.65, 14.886], [-5.339, -8.416, 16.196], [-5.294, -5.025, 16.374], [-5.374, -2.389, 16.363], [-5.408, -11.229, 16.182], [-2.309, -8.426, 16.198], [-2.258, -5.018, 16.376], [-2.333, -2.396, 16.357], [-2.369, -11.225, 16.186], [-3.844, -6.817, 17.92], [-3.82, -3.698, 18.182], [-3.831, -0.644, 17.95], [-3.858, -9.854, 17.874], [-0.809, -6.819, 17.92], [-0.787, -3.705, 18.179], [-0.789, -0.639, 17.943], [-0.812, -9.849, 17.871], [-5.371, -8.361, 19.6], [-5.353, -5.366, 19.634], [-5.357, -2.058, 19.707], [-5.366, -11.256, 19.601], [-2.331, -8.361, 19.59], [-2.321, -5.364, 19.639], [-2.304, -2.052, 19.713], [-2.327, -11.266, 19.589], [-3.842, -6.868, 21.29], [-3.828, -3.734, 21.244], [-3.851, -0.437, 21.281], [-3.831, -9.78, 21.357], [-0.8, -6.861, 21.289], [-0.791, -3.749, 21.246], [-0.806, -0.426, 21.29], [-0.807, -9.773, 21.361], [-5.366, -8.039, 23.192], [-5.346, -5.377, 22.916], [-5.37, -2.121, 22.801], [-5.37, -11.864, 23.383], [-2.322, -8.043, 23.158], [-2.318, -5.376, 22.916], [-2.322, -2.108, 22.814], [-2.339, -11.869, 23.367]]}}, {"contact_face": "(110)", "contact_strains_percent": [5.4, -5.5], "area_angstrom2": 55.9, "formula": "Au21Ga48O72Zn25", "electron_barrier_eV": 1.21, "hole_barrier_eV": 2.97, "interface_energy_J_per_m2": 1.04, "k_mesh": [4, 4, 1], "largest_force_eV_per_angstrom": 0.095, "relaxation_settled": true, "thickest_mixed_layer_angstrom": 0.0, "contact_atoms": 46, "contact_atoms_over_3.6_angstrom_from_the_semiconductors": 31, "structure_from_the_learned_potential": {"lattice_angstrom": [[-1.519, 6.128, 0.0], [-9.115, 0.0, 0.0], [2.942, 1.461, 36.091]], "species": ["Au", "Zn", "Au", "Zn", "Zn", "Zn", "Au", "Au", "Au", "Au", "Au", "Zn", "Zn", "Zn", "Zn", "O", "O", "O", "Ga", "Ga", "Ga", "O", "O", "O", "Ga", "Ga", "Ga", "O", "O", "O", "O", "O", "O", "Ga", "Ga", "Ga", "O", "O", "O", "Ga", "Ga", "Ga", "O", "O", "O", "O", "O", "O", "Ga", "Ga", "Ga", "O", "O", "O", "Ga", "Ga", "Ga", "O", "O", "O", "O", "O", "O", "Ga", "Ga", "Ga", "O", "O", "O", "Ga", "Ga", "Ga", "O", "O", "O", "O", "O", "O", "Ga", "Ga", "Ga", "O", "O", "O", "Ga", "Ga", "Ga", "O", "O", "O", "O", "O", "O", "Ga", "Ga", "Ga", "O", "O", "O", "Ga", "Ga", "Ga", "O", "O", "O", "O", "O", "O", "Ga", "Ga", "Ga", "O", "O", "O", "Ga", "Ga", "Ga", "O", "O", "O", "O", "O", "O", "Ga", "Ga", "Ga", "O", "O", "O", "Ga", "Ga", "Ga", "O", "O", "O", "Zn", "Zn", "Au", "Zn", "Zn", "Zn", "Au", "Au", "Au", "Au", "Zn", "Au", "Zn", "Zn", "Zn", "Au", "Zn", "Au", "Zn", "Au", "Zn", "Au", "Zn", "Au", "Zn", "Au", "Zn", "Au", "Zn", "Au", "Zn"], "cartesian_positions_angstrom": [[-9.548, 3.736, -15.205], [-3.02, 4.019, -14.836], [-4.769, 1.87, -14.974], [-7.251, 2.547, -14.817], [-7.802, 5.705, -14.784], [-2.067, 1.494, -14.58], [-5.158, 5.458, -14.378], [-8.816, 0.404, -14.24], [-1.61, 3.298, -12.673], [-7.073, 3.964, -12.616], [-4.445, 3.329, -12.614], [-3.125, 5.652, -12.458], [-4.614, 0.738, -12.449], [-9.174, 5.242, -12.258], [-8.533, 1.793, -12.057], [-7.648, 0.332, -10.78], [-1.515, 0.164, -10.686], [-4.589, 0.179, -10.667], [-7.499, 3.464, -10.164], [-1.523, 3.343, -10.186], [-4.517, 3.326, -10.144], [-9.041, 2.366, -9.993], [-6.067, 2.402, -9.718], [-3.003, 2.352, -9.707], [-3.04, 0.438, -9.522], [-6.087, 0.506, -9.493], [-9.137, 0.436, -9.466], [-1.487, 4.675, -8.872], [-7.624, 4.747, -8.852], [-4.551, 4.692, -8.849], [-7.612, 0.625, -8.123], [-1.491, 0.606, -8.102], [-4.557, 0.614, -8.084], [-9.118, 4.847, -7.416], [-3.043, 4.841, -7.409], [-6.071, 4.872, -7.397], [-9.117, 2.928, -7.172], [-6.077, 2.964, -7.073], [-3.038, 2.949, -7.066], [-7.594, 1.96, -6.8], [-1.52, 1.949, -6.796], [-4.56, 1.956, -6.787], [-1.516, 5.201, -6.274], [-7.606, 5.209, -6.269], [-4.55, 5.226, -6.263], [-7.6, 1.481, -5.037], [-4.56, 1.472, -5.025], [-1.514, 1.478, -5.032], [-1.519, 4.751, -4.484], [-7.596, 4.751, -4.484], [-4.557, 4.751, -4.484], [-9.115, 3.757, -4.196], [-6.076, 3.757, -4.196], [-3.038, 3.757, -4.196], [-9.115, 1.848, -3.866], [-6.076, 1.848, -3.866], [-3.038, 1.848, -3.866], [-1.519, 6.085, -3.178], [-7.596, 6.085, -3.178], [-4.557, 6.085, -3.178], [-7.596, 2.013, -2.462], [-4.557, 2.013, -2.462], [-1.519, 2.013, -2.462], [-7.596, 0.123, -1.775], [-4.557, 0.123, -1.775], [-1.519, 0.123, -1.775], [-9.115, 4.341, -1.445], [-6.076, 4.341, -1.445], [-3.038, 4.341, -1.445], [-7.596, 3.348, -1.156], [-4.557, 3.348, -1.156], [-1.519, 3.348, -1.156], [-9.115, 0.476, -0.616], [-6.076, 0.476, -0.616], [-3.038, 0.476, -0.616], [-7.596, 2.88, 0.616], [-4.557, 2.88, 0.616], [-1.519, 2.88, 0.616], [-9.115, 0.008, 1.156], [-6.076, 0.008, 1.156], [-3.038, 0.008, 1.156], [-9.115, 5.143, 1.445], [-6.076, 5.143, 1.445], [-3.038, 5.143, 1.445], [-9.115, 3.233, 1.775], [-6.076, 3.233, 1.775], [-3.038, 3.233, 1.775], [-9.115, 1.343, 2.462], [-6.076, 1.343, 2.462], [-3.038, 1.343, 2.462], [-7.596, 3.399, 3.178], [-4.557, 3.399, 3.178], [-1.519, 3.399, 3.178], [-7.596, 1.509, 3.866], [-4.557, 1.509, 3.866], [-1.519, 1.509, 3.866], [-9.115, 5.727, 4.196], [-6.076, 5.727, 4.196], [-3.038, 5.727, 4.196], [-7.596, 4.734, 4.484], [-4.557, 4.734, 4.484], [-1.519, 4.734, 4.484], [-9.117, 1.87, 5.041], [-6.081, 1.884, 5.025], [-3.031, 1.888, 5.031], [-7.616, 4.262, 6.261], [-4.544, 4.255, 6.26], [-1.513, 4.296, 6.285], [-6.073, 1.39, 6.783], [-3.038, 1.411, 6.794], [-9.114, 1.406, 6.808], [-4.55, 0.384, 7.007], [-7.596, 0.414, 7.132], [-1.523, 0.425, 7.154], [-6.086, 4.613, 7.373], [-3.036, 4.641, 7.409], [-9.108, 4.637, 7.431], [-6.098, 2.741, 8.073], [-3.013, 2.751, 8.118], [-9.131, 2.743, 8.13], [-4.549, 4.747, 8.817], [-7.586, 4.771, 8.841], [-1.561, 4.815, 8.915], [-4.569, 2.869, 9.444], [-1.507, 2.938, 9.511], [-7.586, 2.882, 9.524], [-4.573, 0.985, 9.56], [-7.598, 0.962, 9.877], [-1.59, 1.026, 9.94], [-4.649, 6.084, 10.085], [-7.559, 6.111, 10.136], [-1.544, 6.132, 10.255], [-9.102, 3.261, 10.697], [-6.036, 3.07, 10.695], [-3.062, 3.11, 10.817], [-2.584, 1.681, 12.159], [-3.652, 4.448, 12.151], [-6.058, 5.694, 12.211], [-5.845, 2.278, 12.389], [-9.006, 2.841, 12.504], [-8.58, 5.694, 12.675], [-0.411, 0.171, 12.739], [-3.944, 2.596, 14.19], [-7.544, 1.691, 14.293], [-4.331, 5.95, 14.455], [-6.142, 3.955, 14.503], [-8.748, 4.288, 14.875], [-1.193, 1.95, 14.703], [-5.4, 0.27, 14.778], [-2.154, 4.515, 14.62], [-1.681, 3.435, 16.989], [-8.436, 2.339, 16.905], [-0.992, 0.172, 16.765], [-9.077, 5.99, 16.959], [-6.781, 4.812, 17.04], [-4.208, 4.201, 16.594], [-5.842, 2.084, 16.627], [-3.38, 1.246, 16.698], [-3.722, 2.758, 18.956], [-1.364, 1.633, 19.058], [-4.611, 5.65, 18.884], [-2.07, 5.192, 19.254], [-8.822, 4.045, 18.988], [-6.268, 3.253, 19.167], [-7.913, 1.207, 19.443], [-5.448, 0.681, 18.858]]}, "structure_relaxed_in_r2scan": {"lattice_angstrom": [[-1.519, 6.128, 0.0], [-9.115, 0.0, 0.0], [2.986, 1.513, 35.957]], "species": ["Au", "Zn", "Au", "Zn", "Zn", "Zn", "Au", "Au", "Au", "Au", "Au", "Zn", "Zn", "Zn", "Zn", "O", "O", "O", "Ga", "Ga", "Ga", "O", "O", "O", "Ga", "Ga", "Ga", "O", "O", "O", "O", "O", "O", "Ga", "Ga", "Ga", "O", "O", "O", "Ga", "Ga", "Ga", "O", "O", "O", "O", "O", "O", "Ga", "Ga", "Ga", "O", "O", "O", "Ga", "Ga", "Ga", "O", "O", "O", "O", "O", "O", "Ga", "Ga", "Ga", "O", "O", "O", "Ga", "Ga", "Ga", "O", "O", "O", "O", "O", "O", "Ga", "Ga", "Ga", "O", "O", "O", "Ga", "Ga", "Ga", "O", "O", "O", "O", "O", "O", "Ga", "Ga", "Ga", "O", "O", "O", "Ga", "Ga", "Ga", "O", "O", "O", "O", "O", "O", "Ga", "Ga", "Ga", "O", "O", "O", "Ga", "Ga", "Ga", "O", "O", "O", "O", "O", "O", "Ga", "Ga", "Ga", "O", "O", "O", "Ga", "Ga", "Ga", "O", "O", "O", "Zn", "Zn", "Au", "Zn", "Zn", "Zn", "Au", "Au", "Au", "Au", "Zn", "Au", "Zn", "Zn", "Zn", "Au", "Zn", "Au", "Zn", "Au", "Zn", "Au", "Zn", "Au", "Zn", "Au", "Zn", "Au", "Zn", "Au", "Zn"], "cartesian_positions_angstrom": [[-9.718, 3.791, -15.274], [-3.153, 3.937, -14.831], [-4.914, 1.867, -14.884], [-7.386, 2.648, -14.869], [-7.813, 5.634, -14.733], [-1.977, 1.492, -14.555], [-5.168, 5.533, -14.357], [-8.721, 0.379, -14.238], [-1.621, 3.302, -12.67], [-7.049, 3.971, -12.62], [-4.423, 3.435, -12.571], [-3.134, 5.818, -12.518], [-4.567, 0.831, -12.438], [-9.172, 5.232, -12.252], [-8.505, 1.797, -12.105], [-7.623, 0.315, -10.759], [-1.507, 0.145, -10.675], [-4.576, 0.211, -10.668], [-7.496, 3.438, -10.174], [-1.516, 3.353, -10.2], [-4.52, 3.328, -10.128], [-9.044, 2.355, -9.988], [-6.062, 2.392, -9.684], [-2.992, 2.36, -9.697], [-3.03, 0.445, -9.529], [-6.077, 0.5, -9.5], [-9.13, 0.439, -9.477], [-1.486, 4.677, -8.852], [-7.61, 4.736, -8.848], [-4.55, 4.697, -8.817], [-7.607, 0.622, -8.106], [-1.486, 0.612, -8.092], [-4.553, 0.616, -8.072], [-9.114, 4.856, -7.426], [-3.038, 4.853, -7.415], [-6.066, 4.878, -7.405], [-9.112, 2.939, -7.145], [-6.075, 2.974, -7.038], [-3.037, 2.961, -7.041], [-7.59, 1.964, -6.803], [-1.518, 1.959, -6.801], [-4.558, 1.962, -6.791], [-1.511, 5.199, -6.263], [-7.604, 5.206, -6.261], [-4.547, 5.229, -6.25], [-7.599, 1.495, -5.027], [-4.559, 1.487, -5.016], [-1.513, 1.497, -5.024], [-1.519, 4.751, -4.484], [-7.596, 4.751, -4.484], [-4.557, 4.751, -4.484], [-9.115, 3.757, -4.196], [-6.076, 3.757, -4.196], [-3.038, 3.757, -4.196], [-9.115, 1.848, -3.866], [-6.076, 1.848, -3.866], [-3.038, 1.848, -3.866], [-1.519, 6.085, -3.178], [-7.596, 6.085, -3.178], [-4.557, 6.085, -3.178], [-7.596, 2.013, -2.462], [-4.557, 2.013, -2.462], [-1.519, 2.013, -2.462], [-7.596, 0.123, -1.775], [-4.557, 0.123, -1.775], [-1.519, 0.123, -1.775], [-9.115, 4.341, -1.445], [-6.076, 4.341, -1.445], [-3.038, 4.341, -1.445], [-7.596, 3.348, -1.156], [-4.557, 3.348, -1.156], [-1.519, 3.348, -1.156], [-9.115, 0.476, -0.616], [-6.076, 0.476, -0.616], [-3.038, 0.476, -0.616], [-7.596, 2.88, 0.616], [-4.557, 2.88, 0.616], [-1.519, 2.88, 0.616], [-9.115, 0.008, 1.156], [-6.076, 0.008, 1.156], [-3.038, 0.008, 1.156], [-9.115, 5.143, 1.445], [-6.076, 5.143, 1.445], [-3.038, 5.143, 1.445], [-9.115, 3.233, 1.775], [-6.076, 3.233, 1.775], [-3.038, 3.233, 1.775], [-9.115, 1.343, 2.462], [-6.076, 1.343, 2.462], [-3.038, 1.343, 2.462], [-7.596, 3.399, 3.178], [-4.557, 3.399, 3.178], [-1.519, 3.399, 3.178], [-7.596, 1.509, 3.866], [-4.557, 1.509, 3.866], [-1.519, 1.509, 3.866], [-9.115, 5.727, 4.196], [-6.076, 5.727, 4.196], [-3.038, 5.727, 4.196], [-7.596, 4.734, 4.484], [-4.557, 4.734, 4.484], [-1.519, 4.734, 4.484], [-9.116, 1.852, 5.03], [-6.079, 1.859, 5.016], [-3.032, 1.863, 5.024], [-7.612, 4.254, 6.25], [-4.542, 4.246, 6.247], [-1.51, 4.278, 6.27], [-6.072, 1.363, 6.784], [-3.036, 1.382, 6.798], [-9.112, 1.384, 6.808], [-4.548, 0.36, 7.0], [-7.596, 0.385, 7.094], [-1.518, 0.394, 7.109], [-6.082, 4.588, 7.387], [-3.03, 4.612, 7.42], [-9.107, 4.613, 7.442], [-6.09, 2.718, 8.053], [-3.009, 2.722, 8.105], [-9.121, 2.72, 8.115], [-4.54, 4.724, 8.802], [-7.58, 4.754, 8.828], [-1.545, 4.781, 8.89], [-4.557, 2.84, 9.448], [-1.5, 2.898, 9.518], [-7.584, 2.859, 9.52], [-4.556, 0.96, 9.58], [-7.595, 0.938, 9.839], [-1.564, 0.979, 9.885], [-4.625, 6.053, 10.111], [-7.552, 6.092, 10.164], [-1.528, 6.099, 10.261], [-9.097, 3.233, 10.688], [-6.038, 3.042, 10.657], [-3.045, 3.072, 10.8], [-2.57, 1.701, 12.237], [-3.627, 4.429, 12.18], [-6.026, 5.646, 12.231], [-5.892, 2.366, 12.406], [-9.079, 2.849, 12.516], [-8.546, 5.801, 12.662], [-0.396, 0.181, 12.749], [-3.99, 2.616, 14.171], [-7.583, 1.729, 14.291], [-4.363, 6.034, 14.474], [-6.176, 4.005, 14.461], [-8.793, 4.36, 14.844], [-1.202, 2.023, 14.648], [-5.432, 0.288, 14.792], [-2.217, 4.508, 14.602], [-1.668, 3.512, 16.965], [-8.456, 2.373, 16.825], [-1.013, 0.231, 16.66], [-9.087, 6.076, 16.921], [-6.838, 4.81, 16.99], [-4.224, 4.249, 16.55], [-5.856, 2.174, 16.522], [-3.379, 1.405, 16.646], [-3.715, 2.835, 18.917], [-1.349, 1.676, 18.988], [-4.64, 5.752, 18.777], [-2.091, 5.243, 19.175], [-8.854, 4.019, 18.948], [-6.276, 3.28, 19.133], [-7.909, 1.216, 19.382], [-5.461, 0.793, 18.698]]}}], "notes_on_the_results": {"notes": ["the search could add or remove atoms at the chemical potentials given, as if from a reservoir, and the interface energy includes what that gained; had the two crystals been their only source, with pure elements left over, the same cells would give 1.25 J/m², or less if those elements reacted in turn", "the valence edge is the highest level on the k-mesh, without spin–orbit coupling, so the gap and the hole barrier may be a little over this method's converged values"]}, "run_times": ["structure search with the learned potential PET-MAD, 4 runs (165 to 237 atoms): 905 to 1,176 s each on 16 vCPUs (AMD EPYC).", "r²SCAN relaxation, 4 runs (165 to 237 atoms): 363 to 1,000 s each on 16 vCPUs (Intel Xeon).", "r²SCAN single point (165 atoms): 604 s on 16 vCPUs (AMD EPYC).", "r²SCAN single point, 3 runs (166 to 237 atoms): 301 to 510 s each on 16 vCPUs (Intel Xeon)."]}